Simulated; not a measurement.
{"formula": "CsCeBeSe4", "space_group": "P2_1/m", "property": "electric field gradients and quadrupole couplings", "method": {"name": "r²SCAN+rVV10", "program": "dft", "known_error": "In our tests on 74 crystals, none a known magnet or with a U, 83 quadrupole couplings lay typically 10% from the measured ones, but small ones can be far off, and in four salts with nearly degenerate d orbitals Fe's Mössbauer splittings were mostly 1.6 to 3 times too large."}, "notes": ["The gradients are for atoms at rest. Vzz is the tensor's principal value of largest size. A coupling is the size of eQVzz/h, for the isotope's tabulated quadrupole moment Q (Stone, IAEA, INDC(NDS)-0833, 2021). A site's number counts its element's sites in the structure's order.", "Spin–orbit coupling is left out, which can move the gradients at and beside Ce. In our tests it moved some heavy elements' by next to nothing, and Bi's in Bi₂Se₃ by over half.", "The remaining notes are on the crystal's structure and ground state.", "r²SCAN leaves the 4f electron of trivalent Ce at the Fermi level, which can make an insulator a metal. A partly filled 4f shell has several states in r²SCAN, and a calculation can end in one that is up to 0.1 eV per atom above the lowest.", "r²SCAN+rVV10 can give a metal moments that are too large, or that the real one lacks, and can choose the wrong order."], "caution": "Some of these results are doubtful; see the notes after them.", "values": {"sites": {"Cs": {"Vzz_1e21_V_per_m2": 6.04, "asymmetry": 0.35, "isotope": "133Cs", "quadrupole_coupling_size_MHz": 0.501, "highest_NQR_line_MHz": 0.106}, "Ce": {"Vzz_1e21_V_per_m2": null}, "Be": {"Vzz_1e21_V_per_m2": 0.37, "asymmetry": 0.64, "Vzz_axis": "along b", "isotope": "9Be", "quadrupole_coupling_size_MHz": 0.477, "highest_NQR_line_MHz": 0.254}, "Se1": {"Vzz_1e21_V_per_m2": 8.36, "asymmetry": 0.3}, "Se2": {"Vzz_1e21_V_per_m2": -6.01, "asymmetry": 0.09}, "Se3": {"Vzz_1e21_V_per_m2": 33.4, "asymmetry": 0.3}}}, "structure": {"cell": {"a": 7.051, "b": 5.773, "c": 9.931, "beta": 104.58}, "sites": [["Cs", "2e", 0.2368, 0.25, 0.0389], ["Ce", "2e", 0.2633, 0.25, 0.5536], ["Be", "2e", 0.7376, 0.25, 0.6611], ["Se", "2e", 0.5505, 0.25, 0.8041], ["Se", "2e", 0.5973, 0.25, 0.4347], ["Se", "4f", 0.0058, 0.0038, 0.3019]], "relaxed_in": "r²SCAN+rVV10", "starting_structure": "a calculated one from the Alexandria database"}, "ground_state": {"method": "r²SCAN+rVV10", "program": "dft", "energy_above_hull_meV_per_atom": 57, "magnetic_order": "ferromagnetic", "kind_of_order_is_decided_in_this_method": false}, "notes_on_the_results": {"notes": ["The run for the nuclei lost most of the crystal's weak moments, so its values aren't those of the magnetic state.", "In 10²¹ V/m², Vzz comes out as −5.2 (asymmetry 0.57) at Ce. That isn't given as a value, since the f shell may be partly filled, and this calculation can't be relied on for which of its orbitals are filled.", "At Cs, Se1, Se2 and Se3, a coarser mesh of k-points may change the gradient by up to a quarter, or by 0.04 × 10²¹ V/m² where it is small.", "The remaining notes are on the crystal's structure and ground state.", "The magnetic order is undecided, since the lowest states are too close to rank with confidence."]}, "run_times": {"this_property": ["r²SCAN+rVV10 single point with electric field gradients, 2 runs (14 atoms, spin-polarised): 3.2 min (240 k-points) and 5.5 min (490 k-points) on 16 vCPUs (Intel Xeon)."]}}